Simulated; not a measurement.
{"formula": "NaPuTeSe", "space_group": "R3m", "property": "electric field gradients and quadrupole couplings", "method": {"name": "r²SCAN+rVV10", "program": "dft", "known_error": "In our tests on 74 crystals, none a known magnet or with a U, 83 quadrupole couplings lay typically 10% from the measured ones, but small ones can be far off, and in four salts with nearly degenerate d orbitals Fe's Mössbauer splittings were mostly 1.6 to 3 times too large."}, "notes": ["The gradients are for atoms at rest. Vzz is the tensor's principal value of largest size. A coupling is the size of eQVzz/h, for the isotope's tabulated quadrupole moment Q (Stone, IAEA, INDC(NDS)-0833, 2021).", "Spin–orbit coupling is left out, which can move the gradients at and beside Pu and Te. In our tests it moved some heavy elements' by next to nothing, and Bi's in Bi₂Se₃ by over half.", "The gradients are those of the magnetic state, whose order, uneven filling of the orbitals or slight distortion can give a site a gradient or an asymmetry that the structure's symmetry forbids. Where it makes a site's atoms differ, the largest is given. An NQR line leaves out the hyperfine field of that order, which would split it.", "The remaining notes are on the crystal's structure and ground state.", "A partly filled 5f shell has several states in r²SCAN, and a calculation can end in one that is up to 0.1 eV per atom above the lowest, with another gap and another ranking of the magnetic orders.", "r²SCAN puts the filled 5f levels of plutonium too high and the empty ones too low, so the real gap may be much wider than r²SCAN's.", "The ground state's two gaps alone don't show whether spin–orbit coupling has inverted the bands.", "With spin–orbit coupling a gap in r²SCAN+rVV10 is usually too narrow, unless the bands are inverted, so it needn't be nearer the real one than the gap without.", "r²SCAN+rVV10 can choose the wrong magnetic order, or give one to a crystal that really has none."], "caution": "The crystal's structure or ground state is in some doubt; see the notes after the results.", "structure": {"cell": {"a": 4.365, "c": 21.287}, "sites": [["Na", "3a", 0, 0, 0], ["Pu", "3a", 0, 0, 0.4884], ["Te", "3a", 0, 0, 0.2419], ["Se", "3a", 0, 0, 0.7503]], "relaxed_in": "r²SCAN+rVV10", "starting_structure": "a calculated one from the Alexandria database"}, "values": {"sites": {"Na": {"Vzz_1e21_V_per_m2": -0.053, "asymmetry": 0.33, "Vzz_axis": "at 23° to its shortest bond (to Se)", "isotope": "23Na", "quadrupole_coupling_size_MHz": 0.132, "highest_NQR_line_MHz": 0.067}, "Pu": {"Vzz_1e21_V_per_m2": null}, "Te": {"Vzz_1e21_V_per_m2": 3.02, "asymmetry": 0.64}, "Se": {"Vzz_1e21_V_per_m2": -1.11, "asymmetry": 0.66}}}, "ground_state": {"method": "r²SCAN+rVV10", "program": "dft", "energy_above_hull_meV_per_atom": 7, "magnetic_order": "ferromagnetic", "kind_of_order_is_decided_in_this_method": false}, "notes_on_the_results": {"notes": ["In 10²¹ V/m², Vzz comes out as +10.2 (asymmetry 0.65) at Pu. That isn't given as a value, since the f shell may be partly filled, and this calculation can't be relied on for which of its orbitals are filled.", "The remaining notes are on the crystal's structure and ground state.", "The ground state's moments on plutonium are the spins alone, without the orbital moments that spin–orbit coupling brings. The real moments on plutonium, and their order, may be quite different, or they may vanish.", "The gap depends on the magnetic order: on the k-points of the final runs in r²SCAN+rVV10, an order with opposed spins at +14.0 meV per Pu has a gap about 0.3 eV wider than the given order's.", "A distortion to a lower symmetry strains the crystal by up to 0.2% and shifts atoms by up to 0.01 Å, which is averaged out in the structure that is given."]}, "run_times": {"this_property": ["r²SCAN+rVV10 single point with electric field gradients (16 atoms, 128 k-points, spin-polarised): 36 min on 16 vCPUs (Intel Xeon)."]}}